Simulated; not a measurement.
{"formula": "GaP3O9", "space_group": "Cc", "property": "spin–orbit splittings at the band edges", "method": {"name": "r²SCAN with spin–orbit coupling", "program": "dft", "known_error": "In our tests on 11 semiconductors with no atom heavier than tellurium, r²SCAN's split-off energies were typically 5% under the measured ones (in Carrier and Wei, arXiv:cond-mat/0403409), while its gaps are usually too narrow, and its spin splittings have had only one test against measurement (Sakano et al., arXiv:1205.3005)."}, "notes": ["The bands, and so the gap, were made self-consistent with spin–orbit coupling, with no atom moved.", "The remaining notes are on the crystal's structure and ground state.", "The gap in r²SCAN is typically 20 to 30% too narrow, by our tests."], "structure": {"cell": {"a": 13.024, "b": 18.955, "c": 9.331, "beta": 126.84}, "sites": [["Ga", "4a", 0, 0.0791, 0], ["Ga", "4a", 0.0023, 0.411, 0.0039], ["Ga", "4a", 0.4806, 0.2561, 0.9679], ["P", "4a", 0.1256, 0.1951, 0.3029], ["P", "4a", 0.1276, 0.1362, 0.8103], ["P", "4a", 0.1428, 0.4729, 0.8371], ["P", "4a", 0.2249, 0.3532, 0.711], ["P", "4a", 0.2507, 0.3156, 0.2543], ["P", "4a", 0.2661, 0.0181, 0.7755], ["P", "4a", 0.3501, 0.1379, 0.6574], ["P", "4a", 0.3536, 0.1987, 0.1548], ["P", "4a", 0.3668, 0.469, 0.681], ["O", "4a", 0.0128, 0.2113, 0.3006], ["O", "4a", 0.0252, 0.1098, 0.8225], ["O", "4a", 0.0448, 0.4652, 0.8701], ["O", "4a", 0.0864, 0.169, 0.6386], ["O", "4a", 0.0961, 0.1626, 0.1364], ["O", "4a", 0.1256, 0.4684, 0.2191], ["O", "4a", 0.1291, 0.3057, 0.5634], ["O", "4a", 0.132, 0.3392, 0.0786], ["O", "4a", 0.1503, 0.4003, 0.761], ["O", "4a", 0.1537, 0.0187, 0.1186], ["O", "4a", 0.215, 0.2621, 0.3508], ["O", "4a", 0.2171, 0.1441, 0.4654], ["O", "4a", 0.2169, 0.1904, 0.9673], ["O", "4a", 0.2259, 0.0745, 0.8594], ["O", "4a", 0.2677, 0.4062, 0.6226], ["O", "4a", 0.2816, 0.476, 0.0242], ["O", "4a", 0.3347, 0.0615, 0.7096], ["O", "4a", 0.335, 0.2719, 0.2167], ["O", "4a", 0.3377, 0.3693, 0.3889], ["O", "4a", 0.3388, 0.3224, 0.8791], ["O", "4a", 0.3575, 0.1898, 0.783], ["O", "4a", 0.367, 0.0236, 0.4343], ["O", "4a", 0.3756, 0.1423, 0.2811], ["O", "4a", 0.4012, 0.4984, 0.8528], ["O", "4a", 0.4555, 0.21, 0.1304], ["O", "4a", 0.4575, 0.139, 0.6421], ["O", "4a", 0.4772, 0.4476, 0.6814]], "relaxed_in": "r²SCAN", "starting_structure": "a calculated one from the Materials Project"}, "values": {"r²SCAN_gap_without_the_coupling_eV": 6.05, "r²SCAN_gap_with_the_coupling_eV": 6.05, "valence_top_at": "Γ", "conduction_bottom_at": "Γ", "valence_spin_splitting_meV": 0, "valence_spin_splitting_coefficient_α_eV_Å": "under 0.05", "conduction_spin_splitting_meV": 0, "conduction_spin_splitting_coefficient_α_eV_Å": "under 0.05"}, "ground_state": {"method": "r²SCAN", "program": "dft", "energy_above_hull_meV_per_atom": 0, "magnetic_order": "none"}, "notes_on_the_results": {"notes": ["Without the coupling, neither edge is a threefold level that lies clear of the other bands, so no split-off energy is given.", "Spins at the valence edge: the band's two branches lie within 1 meV of each other. Near Γ they have no splitting that is linear in k, or one with a coefficient under 0.05 eV Å.", "Spins at the conduction edge: the band's two branches lie within 1 meV of each other. Near Γ they have no splitting that is linear in k, or one with a coefficient under 0.05 eV Å."]}, "run_times": {"this_property": ["r²SCAN+SOC single point with band energies (78 atoms, 12 k-points, with a search for the band edges over many further k-points): 9.2 min on 16 vCPUs (AMD EPYC)."]}}